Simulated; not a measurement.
{"step": "SiH3OH* → SiH2OH* + H*", "face": "Mo₃Si(110)", "about": "Part of a network of reactions for the thermal atomic layer deposition of Mo3Si on itself. The slab was cut from the crystal at rev-vdW-DF2's lattice (a = 4.891 Å), and is 6.7 Å thick, with its lowest 44% of atoms held and Si outermost. In rev-vdW-DF2 it had the lowest surface energy of 15 endings of 5 low-index faces that aren't polar, each in its smallest cell, at chemical potentials midway between those of the film's equilibria with its two neighbouring solids. In rev-vdW-DF2's tests of this slab with Cl, CO and an adatom, a finer k-mesh than the energies' moved an energy of adsorption by up to 0.008 eV (0.5%), a wider cell (where the site was the same) by 0.005 eV (0.3%), and more held layers by 0.05 eV (3.1%), where the percentages are of those energies' mean size.", "method": "Plane-wave PAW DFT in our DFT code. rev-vdW-DF2 made the structures and vibrations, from starts that learned potentials proposed, and r²SCAN+rVV10, optB88-vdW and RPBE are single points on those structures. optB88-vdW is close kin to rev-vdW-DF2, so their agreement shows little, and RPBE has no dispersion, so it binds large fragments too weakly. A star marks what is adsorbed. Each fragment is alone in its cell on a clean face, where a film that grows is crowded and rough. Energies are electronic, with no zero-point energy unless they say so. The slab is Mo48Si24, with its lowest 32 atoms held, in a cell of 1.35 nm² by 22.5 Å, with a dipole correction. Its k-mesh is 2×2 shifted for structures and 3×3 shifted for energies, which are extrapolated from a Gaussian smearing of 0.2 eV. Each energy had a search for lower electronic states. rev-vdW-DF2's also tested for a magnet, and the other methods have spin only where it found one. Wavenumbers are with the slab held still, so by the reduced mass the stretch of a bond to one of its atoms is too low, by up to about half where that atom is much the lighter. Reactants and products are each at their lowest found, and apart, from runs that aren't among those timed here. For a metal complex that any cycle doses, a whole silane, H2, O2, O3 and N2O, that is only among the forms in which it lands from the gas. Free molecules and solids were relaxed in rev-vdW-DF2 too, in cells and meshes of their own, and each method has one cutoff for them and the slab. Atoms count as bonded within 1.22 times the sum of their covalent radii plus 0.1 Å, and hollows of different stacking aren't told apart.", "search": "The learned potential PET-MAD began 18 scans and 40 guesses with the bonds half made, and refined the lowest, which it also tried at 24 other places. Another learned potential climbed from 32 copies of the lowest tops. DFT tried 4 of the lowest paths, and a lower one may exist. Moves between sites and conformers are taken to be faster than the step. One calculator jumped between all these structures, which is the likely cause of any warning on its trajectory's energy.", "known_errors": ["Against 15 barriers of small molecules on Ru, Rh, Ir and NiAl, derived from measurements (three are those of functionals that match molecular beams, one of them RPBE), the mean absolute error was 0.41 eV (46% of the mean size) in rev-vdW-DF2, 0.50 (55%) in r²SCAN+rVV10, 0.35 (39%) in optB88-vdW and 0.16 (18%) in RPBE. On average rev-vdW-DF2 put the 7 from the gas 0.56 eV (77%) too low, the 5 splittings on the surface 0.29 eV (31%) too low and the 3 recombinations 0.28 eV (22%) too high. In rev-vdW-DF2, 29 differences between them of over 0.2 eV (0.87 on average) were 58% off, and 86% had the right sign. So rev-vdW-DF2 missed our pass mark (0.2 eV and 25%, with differences under 50% off and 85% right in sign). RPBE met it. Trends between faces are barely tested. No measured case had a halogen, a precursor or a large ligand, or was on Mo or a silicide.", "A random 162 steps were searched again on PET-MAD alone, about three times as hard and from another seed. In rev-vdW-DF2 its top was over 0.1 eV lower (about 14% of a typical barrier) in 24, and that much higher in 11. Only 10 of the lower ones were converged saddles that lead to the products, and those were at most 0.5 eV lower.", "As a test of the program alone, VASP made r²SCAN+rVV10 single points on the same structures for 1099 steps of smaller fragments without spin. Its barriers differed from our DFT code's by a mean 0.004 eV (0.6% of their mean size), and by at most 0.03."], "outcome": "In DFT a rough band between a minimum of the reactants and one of the products showed no saddle above both, so the top is the highest minimum on it.", "top_above_the_reactants_eV": {"rev-vdW-DF2": 0.2, "r²SCAN+rVV10": 0.24, "optB88-vdW": 0.2, "RPBE": 0.2, "range": "0.04 eV, 19% of their mean size (0.04 eV without RPBE)"}, "top_above_the_free_molecule_eV": {"rev-vdW-DF2": -1.37, "r²SCAN+rVV10": -1.48, "optB88-vdW": -1.24, "RPBE": -0.76, "range": "0.72 eV, 59% of their mean size (0.24 eV without RPBE)", "signs": "agree"}, "reaction_energy_eV": {"rev-vdW-DF2": 0.2, "r²SCAN+rVV10": 0.13, "optB88-vdW": 0.32, "RPBE": 0.28, "range": "0.19 eV, 82% of their mean size (0.19 eV without RPBE)", "signs": "agree"}, "rates": {"about": "By transition-state theory, at kT/h over the highest in free energy of the top and the two sides, with no tunnelling, diffusion or count of equivalent paths. Where two fragments meet, a constant is per site, and is to be multiplied by both coverages. The adsorbate's atoms vibrate harmonically on a rigid slab, with imaginary modes and those under 50 cm⁻¹ raised to that, which understates the entropy of what is loosely bound.", "°C": [200, 300, 400], "forward": {"rev-vdW-DF2_zero_point_change_to_the_top_eV": -0.06, "rev-vdW-DF2_prefactor_over_the_top_at_300_°C_per_s": "2.0e+13", "log10_rate_constant_per_s": {"rev-vdW-DF2": [11.4, 11.8, 12.1], "r²SCAN+rVV10": [11.3, 11.7, 12.1], "optB88-vdW": [10.1, 10.7, 11.2], "RPBE": [10.5, 11.0, 11.4], "range": [1.3, 1.1, 0.9], "range_without_RPBE": [1.3, 1.1, 0.9]}}, "backward": {"rev-vdW-DF2_zero_point_change_to_the_top_eV": -0.01, "rev-vdW-DF2_prefactor_over_the_top_at_300_°C_per_s": "2.0e+13", "log10_rate_constant_per_s": {"rev-vdW-DF2": [13.0, 13.1, 13.1], "r²SCAN+rVV10": [12.1, 12.4, 12.6], "optB88-vdW": [13.0, 13.1, 13.1], "RPBE": [13.0, 13.1, 13.1], "range": [0.9, 0.7, 0.5], "range_without_RPBE": [0.9, 0.7, 0.5]}}, "from_the_gas": {"about": "Of an ideal gas that is trapped at every collision, and then either leaves or takes this step, on 15 sites a nm².", "collisions_per_site_and_s_at_10_Pa": [12000.0, 11000.0, 9800.0], "log10_chance_per_collision": {"rev-vdW-DF2": [0.0, 0.0, 0.0], "r²SCAN+rVV10": [0.0, 0.0, 0.0], "optB88-vdW": [0.0, 0.0, 0.0], "RPBE": [0.0, 0.0, -0.1], "range": [0.0, 0.0, 0.1], "range_without_RPBE": [0.0, 0.0, 0.0]}}}, "in_rev-vdW-DF2": {"apart": {"SiH3OH*": "Si to 2 Mo and 2 Si; H to 1 Mo (×2)", "H*": "H to 3 Mo", "SiH2OH*": "Si to 2 Mo and 2 Si; H to 1 Mo (×2)"}, "along_the_path": {"before": {"eV_against_the_top_on_the_structures_mesh": -0.2, "parting_Si3–H4_Å": 1.71, "bonded": "Si to 2 Mo and 2 Si; H to 1 Mo (×2)"}, "top": {"eV_against_the_top_on_the_structures_mesh": 0.0, "parting_Si3–H4_Å": 2.48, "bonded": "Si to 2 Mo and 2 Si; H to 1 Mo and 1 Si; H to 1 Mo"}, "after": {"eV_against_the_top_on_the_structures_mesh": 0.0, "parting_Si3–H4_Å": 2.48, "bonded": "Si to 2 Mo and 2 Si; H to 1 Mo and 1 Si; H to 1 Mo"}}, "at_the_top": {"bonds_to_the_slab_Å": {"Si3–Mo(s)": [2.54, 2.8], "Si3–Si(s)": [2.76, 2.81], "H4–Si(s)": [1.8], "H4–Mo(s)": [1.84], "H6–Mo(s)": [1.84]}, "own_bonds_Å": {"O1–H2": 0.97, "O1–Si3": 1.67, "Si3–H5": 1.5, "Si3–H6": 1.7}, "bader_charge_e": -0.57, "bader_charges_e": {"O1": -1.37, "H2": 0.56, "Si3": 1.84, "H4": -0.41, "H5": -0.64, "H6": -0.55}, "work_function_eV": {"clean": 4.7, "with_it": 4.93}, "d_band_centre_of_the_bonded_atoms_when_clean_eV": -0.28, "largest_move_of_a_slab_atom_Å": 0.18, "wavenumbers_cm-1": "91 98 177 225 265 296 398 564 611 706 776 806 890 1195 1435 1497 2109 3697", "structure_Å": "O1 0.00 0.00 2.94; H2 0.82 0.44 2.67; Si3 -1.09 -0.41 1.75; H4 -2.04 1.77 1.07; H5 -2.25 -0.78 2.62; H6 -0.59 -2.00 1.40; Mo(s) -0.60 -2.09 -0.43; Mo(s) -1.40 0.89 -0.41; Si(s) -3.02 -1.25 -0.05; Si(s) 1.02 0.06 -0.06; Si(s) -3.02 2.84 0.01"}}, "notes": ["Another path has a saddle in rev-vdW-DF2, at +0.23 eV from this top.", "In optB88-vdW, RPBE the top lies below the reactants or the products, so the barrier is only the rise to the higher of those."], "run_times": ["a search for a fragment's poses with the learned potential PET-MAD (78 atoms): 429 s on 16 vCPUs (AMD EPYC).", "a search for a step's saddles with the learned potential PET-MAD (78 atoms): 966 s on 16 vCPUs (AMD EPYC).", "rev-vdW-DF2 search for a saddle and its ends in our DFT code, with the learned potential PET-MAD choosing the steps, 2 runs (78 atoms): 440 to 1,515 s each on 16 vCPUs (AMD EPYC).", "rev-vdW-DF2 relaxation of a slab in our DFT code (72 atoms): 31 s on 16 vCPUs (AMD EPYC).", "rev-vdW-DF2 single point on a slab in our DFT code, with a search for lower electronic states, 3 runs (72 to 78 atoms): 19 to 401 s each on 16 vCPUs (AMD EPYC).", "r²SCAN+rVV10 single point on a slab in our DFT code, with a search for lower electronic states, 2 runs (72 to 78 atoms): 95 to 496 s each on 16 vCPUs (AMD EPYC, Intel Xeon).", "optB88-vdW single point on a slab in our DFT code, with a search for lower electronic states, 2 runs (72 to 78 atoms): 30 to 72 s each on 16 vCPUs (AMD EPYC).", "RPBE single point on a slab in our DFT code, with a search for lower electronic states, 2 runs (72 to 78 atoms): 39 to 57 s each on 16 vCPUs (AMD EPYC).", "searches for saddles and their ends with a learned potential, and not DFT (78 atoms): 23 s on one shared H100.", "rev-vdW-DF2 force constants of an adsorbate by finite differences in our DFT code (78 atoms): 667 s on 16 vCPUs (AMD EPYC)."]}